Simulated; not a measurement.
{"formula": "Cs2GeI2Br2", "space_group": "I4/mmm", "property": "band gap", "method": {"name": "HSE06, without phonons or spin–orbit coupling, but for the values that name the coupling", "program": "dft", "known_error": "In our tests on 31 oxides and halides of Zn, Cd, Ga, In, Ge, Sn or Sb, HSE06's gap was nearly always narrower than the measured one, by 0.55 eV on average."}, "notes": ["The change that spin–orbit coupling makes to the gap is from HSE06 made self-consistent with it.", "If this is a halide perovskite, its gap with the coupling is far too narrow: in our tests by 0.5 eV with germanium, and in static cubic cells by 1.1 to 2.1 with tin and 1.5 with lead.", "Coordinates of k are in the reciprocal axes of the conventional cell."], "structure": {"cell": {"a": 5.533, "c": 18.696}, "sites": [["Cs", "4e", 0, 0, 0.3657], ["Ge", "2a", 0, 0, 0], ["I", "4e", 0, 0, 0.1613], ["Br", "4c", 0, 0.5, 0]], "relaxed_in": "r²SCAN+rVV10", "starting_structure": "a calculated one from the Open Quantum Materials Database"}, "values": {"band_gap_eV": 1.76, "gap_type": "direct", "valence_top_at": "zone-boundary point k = (0.5, 0.5, 0)", "conduction_bottom_at": "zone-boundary point k = (0.5, 0.5, 0)", "least_direct_gap_eV": 1.76, "band_gap_with_spin_orbit_eV": 1.67, "least_direct_gap_with_spin_orbit_eV": 1.67}, "ground_state": {"method": "r²SCAN+rVV10", "program": "dft", "energy_above_hull_meV_per_atom": 0, "band_gap_eV": 1.38, "band_gap_with_spin_orbit_eV": 1.3, "magnetic_order": "none"}, "run_times": {"this_property": ["HSE06 single point with band energies, 2 runs (7 atoms): 7 s (3×3×3 k-mesh, bands at 1 k-point) and 10 s (75 k-points, bands at 2 k-points) on 16 vCPUs.", "HSE06+SOC single point with band energies (7 atoms, 3×3×3 k-mesh, bands at 1 k-point): 43 s on 16 vCPUs (AMD EPYC).", "Together these used 16 vCPU-minutes."]}}